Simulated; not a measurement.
{"formula": "Cs3KAg2H6", "space_group": "P-3m1", "property": "spin–orbit splittings at the band edges", "method": {"name": "r²SCAN with spin–orbit coupling", "program": "dft", "known_error": "In our tests on 11 semiconductors with no atom heavier than tellurium, r²SCAN's split-off energies were typically 5% under the measured ones (in Carrier and Wei, arXiv:cond-mat/0403409), while its gaps are usually too narrow, and its spin splittings have had only one test against measurement (Sakano et al., arXiv:1205.3005)."}, "notes": ["The bands, and so the gap, were made self-consistent with spin–orbit coupling, with no atom moved.", "The crystal has an inversion, which with time reversal keeps every level twofold, so no band's spins are split.", "The remaining notes are on the crystal's structure and ground state.", "The gap in r²SCAN+rVV10 is typically 20 to 30% too narrow, by our tests."], "values": {"r²SCAN_gap_without_the_coupling_eV": 2.43, "r²SCAN_gap_with_the_coupling_eV": 2.42, "valence_top_at": "K", "conduction_bottom_at": "A", "valence_spin_splitting_meV": 0, "valence_spin_splitting_coefficient_α_eV_Å": 0, "conduction_spin_splitting_meV": 0, "conduction_spin_splitting_coefficient_α_eV_Å": 0}, "structure": {"cell": {"a": 6.695, "c": 7.516}, "sites": [["Cs", "1a", 0, 0, 0], ["Cs", "2d", "1/3", "2/3", 0.2759], ["K", "1b", 0, 0, 0.5], ["Ag", "2d", "1/3", "2/3", 0.7287], ["H", "6i", 0.1809, 0.8191, 0.7227]], "relaxed_in": "r²SCAN+rVV10", "starting_structure": "a calculated one from the Alexandria database"}, "ground_state": {"method": "r²SCAN+rVV10", "program": "dft", "energy_above_hull_meV_per_atom": 21, "magnetic_order": "none"}, "notes_on_the_results": {"notes": ["Without the coupling, neither edge is a threefold level that lies clear of the other bands, so no split-off energy is given."]}, "run_times": {"this_property": ["r²SCAN single point, 2 runs (12 atoms): 7 s (36 k-points) and 19 s (144 k-points) on 4 vCPUs (Intel Xeon).", "r²SCAN single point with band energies, 2 runs (12 atoms, 36 k-points): 9 s (bands at 30 k-points) and 12 s (bands at 40 k-points) on 4 vCPUs (Intel Xeon).", "r²SCAN+SOC single point with band energies (12 atoms, 36 k-points, with a search for the band edges over many further k-points): 4 s on 16 vCPUs (AMD EPYC).", "Together these used 4.2 vCPU-minutes."]}}